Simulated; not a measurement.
{"formula": "CaPd5", "space_group": "P6/mmm", "property": "surface energy and work function", "of": {"face": "(1 0 -1 0)", "terminations": ["Pd, with 2 Pd at 0.77 Å beneath it as cut", "CaPd, with Pd at 1.53 Å beneath it as cut"]}, "method": {"name": "r²SCAN on a slab", "program": "dft", "known_error": "In our r²SCAN tests, work functions were 0.2 eV too low on average and up to 0.7 (37 faces of 16 crystals), and five elements' mean surface energies within 21% of measurement; compounds' are untested."}, "notes": ["The surface stress is rough: in our test on one face of a metal, it went from 0.8 to 1.9 N/m with the mesh and the thickness.", "The cut breaks 29.9 Ca–Pd (3.06 to 3.45 Å) and 21.4 Pd–Pd (2.65 to 3.06 Å) bonds per nm², for the two new faces together.", "The slab's two sides differ, so its energy and stress are their means, and any pair of numbers is in the order of the terminations.", "The slab is bare and stoichiometric. A learned potential (PET-OMat) chose its cut and starting positions, from which r²SCAN relaxed it, with its middle held. A reconstruction may have been missed, and no other thickness was tried."], "caution": "The crystal's structure or ground state is in some doubt; see the notes after the results.", "structure": {"cell": {"a": 5.298, "c": 4.417}, "sites": [["Ca", "1a", 0, 0, 0], ["Pd", "2c", "1/3", "2/3", 0], ["Pd", "3g", 0.5, 0, 0.5]], "relaxed_in": "r²SCAN", "starting_structure": "a calculated one from the Materials Project", "slab": {"atoms": 18, "thickness_A": 13.8, "surface_cell": {"a": 4.42, "b": 5.3, "gamma": 90.0}}}, "values": {"mean_surface_energy_J_per_m2": 1.38, "work_function_eV": [5.27, 3.21], "mean_tensile_surface_stress_averaged_over_directions_N_per_m": 0.5, "outer_atoms_move_out_from_slab_middle_A": [{"Pd": -0.32}, {"Ca": -0.32, "Pd": 0.07}]}, "ground_state": {"method": "r²SCAN", "program": "dft", "energy_above_hull_meV_per_atom": 8, "magnetic_order": "none"}, "notes_on_the_results": {"notes": ["The remaining notes are on the crystal's structure and ground state.", "Learned potentials relaxed some other structures of this formula and put them higher, and DFT didn't calculate them, so one may still be lower."]}, "run_times": {"this_property": ["The learned potential PET-OMat, first guess at the structure, which DFT may not use (6 atoms): 9 s on 4 vCPUs (AMD EPYC).", "The learned potential PET-OMat, screening and relaxations of candidate slabs, 3 runs (at most 112 atoms): from 44 s (1 face) to 5.9 min (12 faces) on 16 vCPUs, summing to 7.9 min.", "r²SCAN relaxation in a fixed cell (18 atoms, 63 k-points, cell with vacuum, 4 steps): 48 s on 4 vCPUs (AMD EPYC 9R45).", "r²SCAN relaxation in a fixed cell, 4 runs (cell with vacuum): from 21 s (24 atoms, 49 k-points, 5 steps) to 3.1 min (60 atoms, 21 k-points, 5 steps) on 16 vCPUs (AMD EPYC), summing to 6.3 min.", "r²SCAN single point, 4 runs: from 14 s (6 atoms, 1,815 k-points) to 2.5 min (18 atoms, 143 k-points, cell with vacuum) on 4 vCPUs, summing to 4.5 min.", "r²SCAN single point, 5 runs: from 23 s (24 atoms, 121 k-points, cell with vacuum) to 3.7 min (60 atoms, 55 k-points, cell with vacuum) on 16 vCPUs (AMD EPYC), summing to 9.3 min.", "Together these used 6.6 vCPU-hours.", "These runs were for 5 cuts of its faces together."]}}